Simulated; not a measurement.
{"formula": "Cs2Cu2PdBr6", "space_group": "C2/m", "property": "band gap", "method": {"name": "HSE06, without phonons or spin–orbit coupling, but for the values that name the coupling", "program": "dft", "known_error": "In our tests on nine compounds of Pd, Pt or Ir without moments, none an oxide, fluoride or chloride, HSE06 missed the measured gap by 0.3 eV on average, either way."}, "notes": ["HSE06's band edges were sought on its k-mesh, at points where the ground state's bands lie at or near their edges, and where its own levels pointed to a narrower gap. So a place that symmetry doesn't fix is usually taken from those bands, and is only rough.", "Coordinates of k are in the reciprocal axes of the conventional cell.", "The remaining notes are on the crystal's structure and ground state.", "r²SCAN binds monovalent Cu in halides too weakly against divalent Cu and the metal, by 0.3 to 0.5 eV for each Cu atom in our tests against measurement. So it makes the real CuCl, CuBr and CuI unstable, and halides with less Cu too stable."], "values": {"band_gap_eV": 1.64, "gap_type": "indirect", "valence_top_at": "near k = (0, 0, 0.33)", "conduction_bottom_at": "zone-boundary point k = (0.5, 0.5, −0.5)", "least_direct_gap_eV": 1.81, "least_direct_gap_at": "zone-boundary point k = (0.5, 0.5, −0.5)", "band_gap_with_spin_orbit_eV": 1.64}, "structure": {"cell": {"a": 14.547, "b": 7.297, "c": 6.234, "beta": 97.07}, "sites": [["Cs", "4i", 0.1967, 0, 0.7305], ["Cu", "4i", 0.4818, 0, 0.2721], ["Pd", "2a", 0, 0, 0], ["Br", "4i", 0.3214, 0, 0.2629], ["Br", "8j", 0.0747, 0.236, 0.2465]], "relaxed_in": "r²SCAN+rVV10", "starting_structure": "a calculated one from the Alexandria database"}, "ground_state": {"method": "r²SCAN+rVV10", "program": "dft", "energy_above_hull_meV_per_atom": 17, "band_gap_eV": 0.66, "magnetic_order": "none"}, "notes_on_the_results": {"notes": ["Spin–orbit coupling doesn't change the gap in r²SCAN on this structure, and so is taken not to change HSE06's."]}, "run_times": {"this_property": ["HSE06 single point with band energies (11 atoms, 48 k-points, bands at 4 k-points): 34 s on 16 vCPUs (Intel Xeon).", "r²SCAN single point, 2 runs (11 atoms): 15 s (36 k-points) and 34 s (120 k-points) on 4 vCPUs (Intel Xeon).", "r²SCAN single point with band energies, 2 runs (11 atoms, 70 k-points): 11 s (bands at 42 k-points) and 25 s (bands at 123 k-points) on 16 vCPUs (Intel Xeon).", "r²SCAN single point with band energies (11 atoms, 70 k-points, bands at 15 k-points): 29 s on 4 vCPUs (Intel Xeon).", "r²SCAN+SOC single point with band energies (11 atoms, 48 k-points, with a search for the band edges over many further k-points): 30 s on 16 vCPUs (Intel Xeon).", "Together these used 32 vCPU-minutes.", "Of these, the runs added for a study of the band edges with spin–orbit coupling (methods run: r²SCAN, r²SCAN+SOC) used 23 vCPU-minutes.", "A calculation may also rest on runs that weren't added for it."]}}